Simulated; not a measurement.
{"formula": "Y3Mg2Ir2PtZn", "space_group": "Amm2", "property": "surface energy and work function", "of": {"face": "(0 0 1)", "terminations": ["half a plane of Zn, with 2 Mg at 0.89 Å beneath it as cut", "half a plane of Zn, with 2 Y at 0.32 Å beneath it as cut"]}, "method": {"name": "r²SCAN on a slab", "program": "dft", "known_error": "In our r²SCAN tests, work functions were 0.2 eV too low on average and up to 0.7 (37 faces of 16 crystals), and five elements' mean surface energies within 21% of measurement; compounds' are untested."}, "notes": ["The surface stress is rough: in our test on one face of a metal, it went from 0.8 to 1.9 N/m with the mesh and the thickness.", "The cut leaves half of one plane on each side, and a face that ends in a whole plane can have very different values.", "The slab's two sides differ, so its energy and stress are their means, and any pair of numbers is in the order of the terminations.", "The slab is bare and stoichiometric. A learned potential (PET-OMat) chose its cut and starting positions, from which r²SCAN relaxed it, with its middle held. A reconstruction may have been missed, and no other thickness was tried.", "The values leave out spin–orbit coupling."], "values": {"mean_surface_energy_J_per_m2": 1.27, "work_function_eV": [3.68, 2.85], "mean_tensile_surface_stress_averaged_over_directions_N_per_m": 1.6, "outer_atoms_move_out_from_slab_middle_A": [{"Zn": -0.25}, {"Zn": -0.25}]}, "structure": {"cell": {"a": 3.971, "b": 12.562, "c": 7.253}, "sites": [["Y", "2a", 0, 0, 0], ["Y", "4d", 0, 0.2017, 0.3671], ["Mg", "4e", 0.5, 0.1221, 0.7003], ["Ir", "4e", 0.5, 0.1667, 0.0763], ["Pt", "2a", 0, 0, 0.5708], ["Zn", "2b", 0.5, 0, 0.3234]], "relaxed_in": "r²SCAN", "starting_structure": "a calculated one from the Open Quantum Materials Database", "slab": {"atoms": 54, "thickness_A": 10.9, "surface_cell": {"a": 7.94, "b": 12.56, "gamma": 90.0}}}, "ground_state": {"method": "r²SCAN", "program": "dft", "energy_above_hull_meV_per_atom": 4, "magnetic_order": "none"}, "notes_on_the_results": {"notes": ["The cut breaks 16.0 Y–Mg (3.21 to 3.32 Å), 8.0 Y–Ir (2.93 Å), 6.0 Y–Zn (3.07 to 3.23 Å), 4.0 Mg–Ir (2.78 Å), 4.0 Y–Y (3.67 Å), 2.0 Ir–Zn (2.76 Å), 2.0 Mg–Zn (3.13 Å), 2.0 Pt–Zn (2.68 Å) and 2.0 Y–Pt (3.11 Å) bonds per nm², for the two new faces together.", "Another cut of this face gives 1.24 J/m², as the mean of its two sides."]}, "run_times": {"this_property": ["The learned potential PET-OMat, first guess at the structure, which DFT may not use (9 atoms): 11 s on 4 vCPUs (AMD EPYC).", "The learned potential PET-OMat, screening and relaxations of candidate slabs, 4 runs (at most 112 atoms): from 53 s (1 face) to 4.0 min (12 faces) on 16 vCPUs (AMD EPYC), summing to 6.9 min.", "r²SCAN relaxation in a fixed cell, 5 runs (cell with vacuum): from 37 s (18 atoms, 50 k-points, 5 steps) to 2.1 min (54 atoms, 15 k-points, 6 steps) on 16 vCPUs (Intel Xeon), summing to 5.7 min.", "r²SCAN single point, 9 runs: from 28 s (18 atoms, 112 k-points, cell with vacuum) to 2.6 min (54 atoms, 35 k-points, cell with vacuum) on 16 vCPUs, summing to 11 min.", "Together these used 6.4 vCPU-hours.", "These runs were for 5 cuts of its faces together."]}}